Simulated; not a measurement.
{"formula": "Ra2PtH4", "space_group": "I4/mmm", "property": "electric field gradients and quadrupole couplings", "method": {"name": "r²SCAN", "program": "dft", "known_error": "In our tests on 74 crystals, 83 quadrupole couplings of various elements lay typically 10% from the measured ones, and within 25% four times in five, though small ones can be far off."}, "notes": ["The gradients are for atoms at rest. Vzz is the tensor's principal value of largest size. A coupling is the size of eQVzz/h, for the isotope's tabulated quadrupole moment Q (Stone, IAEA, INDC(NDS)-0833, 2021). A site's number counts its element's sites in the structure's order.", "Spin–orbit coupling is left out, which can move the gradients at and beside Pt. In our tests it moved some heavy elements' by next to nothing, and Bi's in Bi₂Se₃ by over half.", "We haven't compared a gradient at Ra with measurement, so the known error doesn't cover it.", "Our tests had no ²H.", "The remaining notes are on the crystal's structure and ground state.", "Nearly all the compounds of Ra from which the hull is built are copies of like elements' compounds, so a missing competing phase is likelier than usual.", "The gap in r²SCAN is typically 20 to 30% too narrow, by our tests.", "With spin–orbit coupling a gap in r²SCAN is usually too narrow, so it needn't be nearer the real one than the gap without."], "structure": {"cell": {"a": 4.237, "c": 14.856}, "sites": [["Ra", "4e", 0, 0, 0.3628], ["Pt", "2a", 0, 0, 0], ["H", "4d", 0, 0.5, 0.25], ["H", "4e", 0, 0, 0.1114]], "relaxed_in": "r²SCAN", "starting_structure": "a guess, made by putting other elements into another crystal's structure, with its cell estimated from like compounds, by learned potentials and a fit to DFT's volumes"}, "values": {"sites": {"Ra": {"Vzz_1e21_V_per_m2": 7.41, "asymmetry": 0.0}, "Pt": {"Vzz_1e21_V_per_m2": null}, "H1": {"Vzz_1e21_V_per_m2": 0.049, "asymmetry": 0.0, "Vzz_axis": "along c", "isotope": "2H", "quadrupole_coupling_size_MHz": 0.0034, "highest_NQR_line_MHz": 0.0025}, "H2": {"Vzz_1e21_V_per_m2": 1.12, "asymmetry": 0.0, "Vzz_axis": "along c (towards a neighbouring Pt)", "isotope": "2H", "quadrupole_coupling_size_MHz": 0.077, "highest_NQR_line_MHz": 0.058}}}, "ground_state": {"method": "r²SCAN", "program": "dft", "energy_above_hull_meV_per_atom": 0, "magnetic_order": "none"}, "notes_on_the_results": {"notes": ["In 10²¹ V/m², Vzz comes out as −81.5 (asymmetry 0.00) at Pt. That isn't given as a value, since it's what is left of large parts that cancel, on which our codes have disagreed."]}, "run_times": {"this_property": ["r²SCAN single point with electric field gradients (7 atoms, 400 k-points): 14 s on 4 vCPUs (Intel Xeon)."]}}